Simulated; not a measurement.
{"formula": "Gd3MnGaS7", "space_group": "P6_3", "property": "spontaneous polarisation and its reversal", "method": {"name": "r²SCAN, by the Berry phase along a path from a relaxed non-polar structure, at 0 K", "program": "The DFT code, with our own scripts for that structure, the path, the branch and the barrier", "known_error": "The error of these figures isn't known, since our tests against measurement counted no such run."}, "notes": ["Of six far references that were found, DFT was given only the two that a learned potential, PET-OMat, chose after relaxing each itself. No value here is the potential's.", "References were sought only in the cell of the crystal's magnetic order. An antipolar order that needs a larger cell wasn't tried, and could lie far lower, even below the crystal.", "The search can miss a real ferroelectric, as in our tests it did NaNO₂, which reverses by turning its groups.", "The remaining notes are on the crystal's structure and ground state.", "r²SCAN can choose the wrong magnetic order, or give one to a crystal that really has none."], "caution": "Some of these results are doubtful; see the notes after them.", "values": {"spontaneous_polarisation_μC_per_cm2": null, "switching_barrier_upper_bound_meV_per_atom": null, "polar_well_depth_upper_bound_meV_per_atom": null, "ideal_switching_field_upper_bound_MV_per_cm": null}, "structure": {"cell": {"a": 9.771, "c": 6.157}, "sites": [["Gd", "6c", 0.1519, 0.3787, 0], ["Mn", "2a", 0, 0, 0.3163], ["Ga", "2b", "1/3", "2/3", 0.4237], ["S", "2b", "1/3", "2/3", 0.7886], ["S", "6c", 0.0917, 0.5718, 0.2677], ["S", "6c", 0.1022, 0.2407, 0.5816]], "relaxed_in": "r²SCAN", "starting_structure": "a calculated one from the Materials Project"}, "ground_state": {"method": "r²SCAN", "program": "dft", "energy_above_hull_meV_per_atom": 1, "magnetic_order": "antiferromagnetic"}, "notes_on_the_results": {"notes": ["This run failed a check, so its figures are only in these notes, as calculated, and aren't given as values. The route that was found is so long and so high that it says little of the crystal's own polarisation.", "The polarisation came out as 53.0 μC/cm², along −c. The polarisation is the change from the reference, a non-polar structure halfway to the reversed crystal, on the one branch that the Berry phase follows over 11 points of a path from there to the crystal, which are interpolated and not relaxed. It is the charge that this route carries, and one that moves other atoms, or turns whole molecules, can give another size or the opposite sign.", "Relaxed with its symmetry held, the reference has space group P-1, and came out 254 meV per atom above the crystal.", "With its own axes and origin, it has a = 6.52 Å, b = 9.471 Å, c = 9.917 Å, alpha = 61.97°, beta = 84.04° and gamma = 84.31°, with Gd at 2i (0.1825, 0.0552, 0.2233), Gd at 2i (0.3081, 0.6817, 0.1574), Gd at 2i (0.3083, 0.7045, 0.5999), Mn at 2i (0.1853, 0.4278, 0.0244), Ga at 2i (0.2413, 0.1576, 0.7731), S at 1a (0, 0, 0), S at 1b (0, 0, 0.5), S at 1d (0.5, 0, 0), S at 1h (0.5, 0.5, 0.5), S at 2i (0.0624, 0.7372, 0.3624), S at 2i (0.1455, 0.704, 0.8881), S at 2i (0.2709, 0.3685, 0.8258), S at 2i (0.3251, 0.3569, 0.2478) and S at 2i (0.4569, 0.065, 0.6361).", "From the reference to the crystal, the crystal's sites move along the polarisation by Gd +0.30, Mn +1.43, Ga +0.77, S1 +0.12, S2 +0.17 and S3 −0.21 Å, measured from the mean of the S atoms. The largest shift in any direction is 2.06 Å, of Mn.", "Barrier to reversal: at most 319 meV per atom, at 56% of the way from the crystal to the reference. The points between the two are interpolated and not relaxed, so the hump may be far smaller or absent on a better path, and another route could be easier. Without the hump, the barrier would be the reference's own height.", "Ideal switching field: at most 109 MV/cm, from the path's steepest slope of the energy against the polarisation, with the whole crystal turning over at once. Real crystals switch at far lower fields, by moving the walls between domains, if they don't break down first.", "The path has a gap at every point that was calculated, and the reference's is 0.84 eV.", "Another reference, in space group P2_1/m, lies 352 meV per atom above the crystal. It gives no polarisation, since it came out with no gap, or one under 0.15 eV, which in a magnet may be a failing of the calculation.", "The search found only far references, which take a large shear, or a shift of over 1.2 Å for some atom or 0.56 Å as a root mean square. A real crystal may well not switch by so long a route.", "A path with a barrier of over 300 meV per atom doesn't show that a field could reverse the crystal.", "The remaining notes are on the crystal's structure and ground state.", "Without a U, the gap in r²SCAN of a compound with moments on an open d shell can be several times too narrow."]}, "run_times": {"this_property": ["The learned potential PET-OMat, screening of polarisation-switching paths (48 atoms, 6 paths): 39 s on 4 vCPUs (Intel Xeon).", "r²SCAN relaxation, 4 runs (48 atoms, spin-polarised): from 41 s (24 k-points, 2 steps) to 1.9 min (12 k-points, 13 steps) on 16 vCPUs (AMD EPYC), summing to 5.5 min.", "r²SCAN single point, 2 runs (48 atoms, spin-polarised): 55 s (40 k-points) and 3.7 min (96 k-points) on 16 vCPUs (AMD EPYC).", "r²SCAN single point with band energies, 2 runs (48 atoms, 40 k-points, spin-polarised): 64 s (bands at 7 k-points) and 3.9 min (bands at 109 k-points) on 16 vCPUs (AMD EPYC).", "r²SCAN single point with Berry-phase polarisation, 11 runs (48 atoms, 24 k-points, spin-polarised): 31 to 70 s each on 16 vCPUs (AMD EPYC), summing to 11 min.", "Together these used 7.0 vCPU-hours."]}}